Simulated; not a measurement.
{"formula": "Sn(PO4)F", "space_group": "Pnma", "property": "dielectric response", "method": {"name": "r²SCAN perturbation theory, at 0 K", "program": "dft", "known_error": "In our tests against measurements, in r²SCAN, electronic permittivities of main-group and closed-shell compounds were typically 4% too high (65 crystals), and static ones under 20 were 4% off (85, mostly measured at room temperature)."}, "notes": ["The indices and the reflectance, at normal incidence, hold well below the gap and above the vibrations, and the polarisability is by Clausius and Mossotti's relation. A single permittivity is a mean over directions, and the single index and the reflectance follow from the mean electronic permittivity. The principal indices are listed lowest first, and the birefringence is their spread.", "Tensors have x along a and y in the plane of a and b, and a Born tensor is that of the atom at its site's listed position, with a row for each direction of the field. An element's sites are numbered in the structure's order.", "The listed frequencies are harmonic, at Γ and transverse, with each degenerate set given once. Stability away from Γ wasn't calculated.", "The values leave out spin–orbit coupling.", "The remaining notes are on the crystal's structure and ground state.", "The gap in r²SCAN is typically 20 to 30% too narrow, by our tests."], "structure": {"cell": {"a": 7.731, "b": 6.4, "c": 7.254}, "sites": [["Sn", "4c", 0.1264, 0.25, 0.248], ["P", "4c", 0.3732, 0.25, 0.6285], ["O", "4c", 0.0399, 0.25, 0.9872], ["O", "4c", 0.2111, 0.25, 0.5077], ["O", "8d", 0.1284, 0.5607, 0.2575], ["F", "4c", 0.3775, 0.25, 0.1536]], "relaxed_in": "r²SCAN", "starting_structure": "a calculated one from the Materials Project"}, "values": {"static_permittivity": 6.38, "electronic_permittivity": 2.71, "ionic_permittivity": 3.67, "refractive_index": 1.65, "principal_refractive_indices": [1.61, 1.631, 1.698], "birefringence": 0.088, "reflectance_below_the_gap": 0.06, "electronic_polarisability_Å3_per_formula_unit": 7.78, "static_permittivity_tensor": [[7.34, 0, 0], [0, 7.02, 0], [0, 0, 4.79]], "electronic_permittivity_tensor": [[2.59, 0, 0], [0, 2.88, 0], [0, 0, 2.66]], "born_charges_e": [{"site": "Sn", "mean": 4.24, "tensor": [[4.31, 0, 0.58], [0, 4.46, 0], [0.41, 0, 3.95]]}, {"site": "P", "mean": 3.8, "tensor": [[3.57, 0, -0.01], [0, 4.11, 0], [0.22, 0, 3.72]]}, {"site": "O1", "mean": -1.65, "tensor": [[-1.92, 0, -0.86], [0, -1.18, 0], [-0.81, 0, -1.86]]}, {"site": "O2", "mean": -1.69, "tensor": [[-1.89, 0, -0.86], [0, -1.03, 0], [-1.04, 0, -2.13]]}, {"site": "O3", "mean": -1.75, "tensor": [[-1.01, 0, -0.08], [0.02, -2.8, 0.85], [-0.04, 0.72, -1.42]]}, {"site": "F", "mean": -1.21, "tensor": [[-2.04, 0, -0.03], [0, -0.75, 0], [-0.23, 0, -0.83]]}], "infrared_active_frequencies_cm-1": [105, 141, 148, 162, 182, 187, 210, 248, 266, 282, 287, 330, 334, 347, 431, 470, 473, 495, 496, 546, 603, 609, 619, 622, 1046, 1053, 1064, 1064, 1067, 1135, 1178], "permittivity_that_each_adds": [0.04, 0.0, 0.1, 0.89, 0.03, 0.0, 0.8, 0.0, 0.0, 0.26, 0.01, 0.36, 0.01, 0.02, 0.23, 0.0, 0.09, 0.0, 0.2, 0.0, 0.03, 0.01, 0.01, 0.01, 0.05, 0.02, 0.1, 0.12, 0.24, 0.03, 0.0], "other_optical_frequencies_cm-1": [37, 72, 78, 85, 93, 105, 120, 123, 125, 127, 147, 152, 180, 198, 203, 210, 218, 220, 257, 265, 286, 297, 324, 358, 361, 365, 369, 423, 445, 453, 457, 471, 494, 497, 541, 553, 565, 606, 615, 617, 633, 1017, 1033, 1059, 1062, 1066, 1066, 1075, 1088, 1161], "highest_polar_longitudinal_frequency_cm-1": 1203}, "ground_state": {"method": "r²SCAN", "program": "dft", "energy_above_hull_meV_per_atom": 0, "magnetic_order": "none"}, "notes_on_the_results": {"notes": ["Of the 3.67 that the ions add to the mean permittivity, 0.89 comes from the vibration at 162 cm⁻¹ (kinetic energy 52% O, 34% Sn and 13% P), 0.80 from that at 210 cm⁻¹ (41% O, 40% F and 19% Sn) and 0.36 from that at 330 cm⁻¹ (42% Sn and 41% O). The polar vibrations' mean frequency, weighted by what each adds and taken over inverse squares, is 232 cm⁻¹.", "The lowest optical vibration's kinetic energy is 57% O, 29% Sn and 11% F, and the highest one's 67% O and 33% P.", "The structure's symmetry forbids piezoelectricity."]}, "run_times": {"this_property": ["r²SCAN DFPT Γ-point phonons, permittivity and Born charges with their ground state (28 atoms, 36 k-points, further k-points of its own for the field's response): 65 s on 16 vCPUs (AMD EPYC)."]}}